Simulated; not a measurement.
{"formula": "Zr2ZnN", "space_group": "R-3m", "property": "Bader charges", "method": {"name": "r²SCAN, with Bader's analysis of the density", "program": "our DFT code", "known_error": "In our tests on over 100 crystals, our DFT code's and VASP's mean charges of an element differed by 0.01 e in the median, and by about 0.3 e at most, in perchlorates, where our DFT code's match a calculation with all the electrons."}, "notes": ["A Bader charge is not an oxidation state: in a salt it's usually smaller, and in an alloy it also counts how the atoms share the space.", "Our own script averages the atoms' charges, and gives any maximum of the density on a bond between two like atoms of a non-metal or metalloid to those atoms.", "Electrons between the atoms, as in an electride, count as an atom's unless the density has a maximum there."], "caution": "The crystal's structure or ground state is in some doubt; see the notes after the results.", "values": {"mean_charges_e": {"Zr": 1.56, "Zn": -1.17, "N": -1.96}, "mean_basin_volumes_Å3": {"Zr": 14.4, "Zn": 23.1, "N": 12.4}}, "structure": {"cell": {"a": 3.278, "c": 20.728}, "sites": [["Zr", "6c", 0, 0, 0.2271], ["Zn", "3a", 0, 0, 0], ["N", "3b", 0, 0, 0.5]], "relaxed_in": "r²SCAN", "starting_structure": "a calculated one from the Alexandria database"}, "ground_state": {"method": "r²SCAN", "program": "our DFT code", "energy_above_hull_meV_per_atom": 97, "magnetic_order": "none"}, "notes_on_the_results": {"notes": ["The remaining notes are on the crystal's structure and ground state.", "Another structure of this formula, one built by analogy with a form of Ti₂ZnN, in space group Cmcm, lies 70 meV per atom below the crystal."]}, "run_times": {"this_property": ["Our DFT code, r²SCAN single point with Bader charges (4 atoms, 3,200 k-points): 20 s on 4 vCPUs (AMD EPYC)."]}}